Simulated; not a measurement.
{"formula": "Ni5V(PO4)6", "space_group": "R3", "property": "Bader charges", "method": {"name": "r²SCAN+U (U = 2.4 eV on Ni and 1 eV on V), with Bader's analysis of the density", "program": "our DFT code", "known_error": "In our tests on over 100 crystals, our DFT code's and VASP's mean charges of an element differed by 0.01 e in the median, and by about 0.3 e at most, in perchlorates, where our DFT code's match a calculation with all the electrons."}, "notes": ["Sites are numbered by element in the order of the structure's list, and are given only where an element's atoms differ by 0.05 e or more.", "A Bader charge is not an oxidation state: in a salt it's usually smaller, and in an alloy it also counts how the atoms share the space.", "Our own script averages the atoms' charges, and gives any maximum of the density on a bond between two like atoms of a non-metal or metalloid to those atoms.", "The remaining notes are on the crystal's structure and ground state.", "In our tests on oxides of divalent Mn or Ni, the gap in r²SCAN with a U was mostly too narrow, by up to 1.8 eV.", "r²SCAN+U can choose the wrong magnetic order, or give one to a crystal that really has none."], "structure": {"cell": {"a": 8.494, "c": 20.244}, "sites": [["Ni", "3a", 0, 0, 0], ["Ni", "3a", 0, 0, 0.1393], ["Ni", "3a", 0, 0, 0.2792], ["Ni", "3a", 0, 0, 0.5037], ["Ni", "3a", 0, 0, 0.6428], ["V", "3a", 0, 0, 0.7868], ["P", "9b", 0.0002, 0.7016, 0.3933], ["P", "9b", 0.0033, 0.2971, 0.893], ["O", "9b", 0.01, 0.8097, 0.4531], ["O", "9b", 0.0427, 0.1994, 0.5724], ["O", "9b", 0.0543, 0.2192, 0.9514], ["O", "9b", 0.1365, 0.6723, 0.997], ["O", "9b", 0.1582, 0.4805, 0.4981], ["O", "9b", 0.156, 0.4875, 0.8764], ["O", "9b", 0.1595, 0.668, 0.7343], ["O", "9b", 0.1762, 0.157, 0.7196]], "relaxed_in": "r²SCAN+U (U = 2.4 eV on Ni and 1 eV on V)", "starting_structure": "a calculated one from the Alexandria database"}, "values": {"mean_charges_e": {"Ni": 1.51, "V": 2.45, "P": 3.89, "O": -1.39}, "charges_of_unlike_sites_e": {"Ni1": 1.54, "Ni2": 1.48, "Ni3": 1.53, "Ni4": 1.53, "Ni5": 1.47, "O1": -1.41, "O2": -1.47, "O3": -1.34, "O4": -1.29, "O5": -1.29, "O6": -1.47, "O7": -1.44, "O8": -1.41}, "mean_basin_volumes_Å3": {"Ni": 8.8, "V": 6.3, "P": 2.8, "O": 14.6}}, "ground_state": {"method": "r²SCAN+U", "program": "our DFT code", "energy_above_hull_meV_per_atom": 120, "magnetic_order": "antiferromagnetic"}, "run_times": {"this_property": ["Our DFT code, r²SCAN+U single point with Bader charges (72 atoms, 49 k-points, spin-polarised): 2.5 min on 16 vCPUs (AMD EPYC)."]}}